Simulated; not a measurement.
{"formula": "La2CoRuSi2", "space_group": "P-4m2", "property": "optical response and colour of a metal", "method": {"name": "r²SCAN", "program": "dft", "known_error": "In our tests on 21 metals, its reflectance near 633 nm missed the measured one by 4 percentage points in the median, but by 19 to 28 in copper, TiN and AuAl₂, and in an earlier test by 38 in VN."}, "notes": ["The spectrum is that of independent particles, without local fields or spin–orbit coupling. The free electrons' damping isn't calculated, but taken as 0.1 eV. The transitions between bands are smeared by 0.1 eV, and their lifetimes, which would smooth peaks and dips, are left out.", "A reflectance is a flat surface's at normal incidence, and the colour is that of its mirror reflection in daylight. They and ε are means over polarisations. The film is free-standing and has that mean ε, and the sunlight is AM1.5G. The sphere is far smaller than the wavelength, and a value for a range is a mean over photon energy. The dip is the lowest clear local minimum from 390 to 750 nm, and its place is only rough.", "r²SCAN misplaces the f levels of La, so the transitions from or to them are unreliable.", "The lowest plasmon is taken as the first energy at which ε₁ rises through zero with an ε₂ under 2, or under 5 if that zero is sharp. The strongest peak of energy loss can lie far higher. Over 8 eV ε₁ often grazes zero, so the plasmon can be many eV wide, and another zero could have counted. Its energy hasn't been tested against measurement.", "The remaining notes are on the crystal's structure and ground state.", "r²SCAN puts the magnetic metals Cr, Fe and Co too low in energy beside many of their compounds, so one that has been made can seem unstable, most of all where that element is among its competing phases."], "structure": {"cell": {"a": 4.1, "c": 7.403}, "sites": [["La", "2g", 0, 0.5, 0.3112], ["Co", "1a", 0, 0, 0], ["Ru", "1b", 0.5, 0.5, 0], ["Si", "2g", 0, 0.5, 0.8385]], "relaxed_in": "r²SCAN", "starting_structure": "a calculated one from the Open Quantum Materials Database"}, "values": {"unscreened_plasma_energy_of_free_electrons_eV": 2.48, "least_unscreened_plasma_energy_over_polarisations_eV": 2.42, "polarisation_of_plasmon_and_onset": "none, as they are those of the mean ε", "lowest_plasmon_eV": 14.71, "interband_onset_eV": null, "reflectance_percent": {"450 nm": 45, "550 nm": 47, "633 nm": 46, "650 nm": 46}, "permittivity_at_633_nm": {"ε1": 7.0, "ε2": 16}, "dip_in_reflectance": {"wavelength_nm": 420, "reflectance_percent": 42}, "interband_ε2": {"0.5 eV": 40, "0.75 eV": 24, "1 eV": 32, "1.25 eV": 28, "1.5 eV": 22, "2 eV": 17, "3 eV": 13, "5 eV": 7.7}, "colour_CIELAB": {"L*": 74, "a*": -1, "b*": 3, "C*": 3}, "sunlight_absorbed_by_an_opaque_piece_percent": 49, "daylight_through_a_10_nm_film_percent": 26, "width_of_hyperbolic_range_eV": 0.0, "absorption_of_a_small_sphere_in_water_um2_per_um3": {"400 to 700 nm": 14, "700 to 1350 nm": 5.5}, "mean_interband_ε2_from_800_to_2500_nm": 27}, "ground_state": {"method": "r²SCAN", "program": "dft", "energy_above_hull_meV_per_atom": 8, "magnetic_order": "none"}, "notes_on_the_results": {"notes": ["The free electrons' plasma energy is 2.48 eV (2.4 across c and 2.6 along c). The mean ε₁ first rises through zero at 0.25 eV, but with an ε₂ of 70 that is too damped to count as a plasmon. The lowest zero that is sharp, or has little loss, is the plasmon at 14.71 eV.", "Up to 8 eV, the mean ε₂ of the transitions between bands has a local peak of 32 at 1.0 eV. It is already over 1 at 0.3 eV, the lowest energy that is looked at, so no onset is given. A clear window, in which it stays under 1 just above the plasmon, is looked for only where the plasmon lies under 5 eV.", "The absorption of a small sphere of it in water has no strong, clear peak between 0.5 and 5 eV, but rises to 58 μm² per μm³ by 5 eV. The sphere's plasmon needs ε₁ near −3.5 and a small ε₂.", "From 3.18 eV to 4.34 eV, ε₁ is negative for one polarisation and positive for another, and that is the widest of several such stretches. But to count as hyperbolic it has to be larger in size than ε₂ in both, and no such range is 0.05 eV wide. Within that stretch it comes nearest at 3.52 eV, where ε is −3.4 + 12i across c and 5.1 + 9.6i along c."]}, "run_times": {"this_property": ["r²SCAN single point with independent-particle optics (6 atoms, 486 k-points, 103 bands, k·p interpolation between the k-points): 67 s on 4 vCPUs (AMD EPYC)."]}}